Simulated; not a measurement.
{"formula": "C10H6Cl3NO2S", "space_group": "P-1", "property": "effective masses", "method": {"name": "r²SCAN+rVV10 without spin–orbit coupling or phonons, as the bare bands' conductivity masses, averaged over each edge's carriers at 300 K", "program": "The DFT code and BoltzTraP2 26.3.1"}, "notes": ["A carrier's mass is the harmonic mean over directions.", "The distance to the next band is the least at one k-point, among the states within 0.1 eV of the edge.", "A density-of-states mass gives the effective density of states at 300 K, and can lie under the conductivity mass where a band isn't parabolic.", "Values are capped at 50 mₑ. A heavier mass is only rough, and the interpolation's noise can make it far too light.", "Coordinates of k are in the reciprocal axes of the conventional cell."], "caution": "The crystal's structure or ground state is in some doubt; see the notes after the results.", "structure": {"cell": {"a": 5.493, "b": 8.468, "c": 12.141, "alpha": 97.44, "beta": 89.58, "gamma": 91.64}, "sites": [["C", "2i", 0.0156, 0.3563, 0.2262], ["C", "2i", 0.0516, 0.2823, 0.1109], ["C", "2i", 0.0716, 0.7538, 0.0813], ["C", "2i", 0.0815, 0.8397, 0.2673], ["C", "2i", 0.1021, 0.6851, 0.9718], ["C", "2i", 0.1107, 0.0824, 0.7727], ["C", "2i", 0.1265, 0.1328, 0.8888], ["C", "2i", 0.1641, 0.3785, 0.4087], ["C", "2i", 0.1946, 0.7405, 0.1783], ["C", "2i", 0.3607, 0.3121, 0.4731], ["H", "2i", -0.0176, 0.3522, 0.4396], ["H", "2i", 0.1854, 0.5072, 0.409], ["H", "2i", 0.2483, 0.6034, 0.9488], ["H", "2i", 0.3373, 0.1833, 0.4705], ["H", "2i", 0.3518, 0.3651, 0.56], ["H", "2i", 0.4602, 0.6603, 0.5603], ["O", "2i", 0.1403, 0.5484, 0.7443], ["O", "2i", 0.1784, 0.3055, 0.2943], ["N", "2i", 0.2881, 0.0888, 0.9558], ["S", "2i", 0.2935, 0.1567, 0.0869], ["Cl", "2i", 0.1667, 0.8564, 0.402], ["Cl", "2i", 0.3001, 0.9544, 0.6978], ["Cl", "2i", 0.4361, 0.6243, 0.1944]], "relaxed_in": "r²SCAN+rVV10", "starting_structure": "a measured one from the Crystallography Open Database"}, "values": {"electron_mass_mₑ": 9.2, "electron_masses_by_direction_mₑ": {"at 3° from [1−10]": 4.4, "at 27° from [110]": 13, "normal to the ab plane": 45}, "electron_density_of_states_mass_mₑ": 8.0, "effective_density_of_conduction_states_at_300_K_per_cm3": 5.7e+20, "conduction_bottom_at": "zone-boundary point k = (0, 0.5, 0)", "distance_to_the_next_conduction_band_eV": 0.13, "hole_mass_mₑ": 8.0, "hole_masses_by_direction_mₑ": {"along a": 3.1, "at 5° from the normal to the ac plane": 24, "at 5° from c": "over 50"}, "hole_density_of_states_mass_mₑ": 7.2, "effective_density_of_valence_states_at_300_K_per_cm3": 4.8e+20, "valence_top_at": "zone-boundary point k = (0, 0, 0.5)", "distance_to_the_next_valence_band_eV": 0.0}, "ground_state": {"method": "r²SCAN+rVV10", "program": "dft", "energy_above_hull_meV_per_atom": 317, "magnetic_order": "none"}, "notes_on_the_results": {"notes": ["Holes, whose edge lies at the zone-boundary point k = (0, 0, 0.5): 3.10 mₑ along a, 23.6 at 5° from the normal to the ac plane and 91 at 5° from c, with a harmonic mean of 7.98. Their density-of-states mass, with all bands and valleys, is 7.19 mₑ. At the edge's own wavevector, the next band lies 0.06 eV lower. Among the states within 0.1 eV of the edge, that vertical distance falls to zero.", "The remaining notes are on the crystal's structure and ground state.", "Its volume ends 7% smaller than in the measured structure from which it began. The calculation leaves out thermal and zero-point expansion.", "In our tests on crystals of molecules, so narrow a gap in r²SCAN+rVV10 was typically 25 to 40% narrower than HSE06's, which may itself be too narrow."], "on_the_method": {"known_error": "We have no test on crystals of molecules or on bands as narrow as its electrons' and holes', whose masses depend strongly on the functional, and whose real carriers often hop as small polarons."}}, "run_times": {"this_property": ["r²SCAN+rVV10 single point with band energies, 5 runs (46 atoms, 20 k-points): from 8 s (bands at 1 k-point) to 51 s (bands at 320 k-points) on 16 vCPUs (AMD EPYC), summing to 2.7 min.", "BoltzTraP2, band interpolation and Boltzmann transport (46 atoms, 4 bands, 311 irreducible k-points): 3 s on 4 vCPUs (AMD EPYC).", "Together these used 43 vCPU-minutes."]}}